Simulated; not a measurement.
{"formula": "BaSn2", "space_group": "P-3m1", "property": "Seebeck coefficient against doping and temperature", "of": {"carriers": "electrons"}, "method": {"name": "Boltzmann equation at a constant relaxation time, on HSE06's bands with spin–orbit coupling, as our own script fitted them to its levels and r²SCAN's", "program": "The DFT code and BoltzTraP2 26.3.1", "known_error": "In our tests on five undoped semimetals at 300 K, it had the wrong sign in two, and missed the measured coefficients by 8 to 79 μV/K, while it gave another, Fe₂VAl, a false gap of about 1 eV. In later tests with the DFT code on ScAs and WSi₂, whose bands overlap by over 1 eV, it had the right signs, and missed their small coefficients by up to 7 μV/K. In our tests on 16 doped crystals with gaps under 1 eV in r²SCAN, it missed 66 measured coefficients by 20 μV/K in the median, and nine in ten by under 70."}, "notes": ["BoltzTraP2 interpolated the bands from 600 k-points that symmetry leaves distinct, and misses further points near the edges by about 1 meV.", "Each mass is that of one parabolic band with as many electrons and the same conductivity or Seebeck coefficient. Those are of the electrons alone, and count the undoped crystal's own among them.", "The values without an axis are for grains of all orientations side by side.", "While one sign of carrier conducts, the coefficient depends on how the relaxation time changes with energy, and not on its length. The second set of values has scattering in proportion to the density of states, which in doped crystals missed measurements by more, nearly always falling short, and sometimes had the wrong sign. Among undoped semimetals it had the measured sign in CoSi, NbP, NbAs, TaAs and ScAs, but on r²SCAN's bands not in Fe₂VAl.", "Doping only moves the Fermi level in the static crystal's bands, which is crude at 10²¹ per cm³. Phonon drag and polarons are left out, and whether the crystal can be so doped or so heated isn't calculated."], "caution": "Some of these results are doubtful; see the notes after them.", "values": {"net_doping_per_cm3": [1e+18, 1e+19, 1e+20, 1e+21], "seebeck_coefficient_microvolt_per_K": {"300 K": [64, 30, -102, -38], "600 K": [28, 13, -111, -75], "900 K": [-2, -10, -89, -105]}, "seebeck_coefficient_with_scattering_by_density_of_states_microvolt_per_K": {"300 K": [88, 81, -35, -12], "600 K": [78, 77, 27, -26], "900 K": [66, 66, 52, -34]}, "seebeck_coefficient_by_axis_microvolt_per_K": {"a": {"300 K": [62, 26, -103, -38], "600 K": [23, 9, -115, -75], "900 K": [-9, -18, -95, -105]}, "c": {"300 K": [75, 53, -92, -40], "600 K": [54, 42, -84, -76], "900 K": [39, 31, -50, -106]}}, "conductivity_over_relaxation_time_1e18_per_ohm_m_s": {"300 K": [6.2, 5.7, 12, 110], "600 K": [13, 13, 16, 100], "900 K": [21, 20, 22, 98]}, "conductivity_over_relaxation_time_by_axis_1e18_per_ohm_m_s": {"a": {"300 K": [7.9, 7.2, 16, 140], "600 K": [17, 16, 20, 140], "900 K": [26, 26, 29, 130]}, "c": {"300 K": [3.0, 2.7, 4.2, 38], "600 K": [5.8, 5.6, 5.9, 36], "900 K": [9.1, 9.0, 8.8, 34]}}, "undoped_seebeck_coefficient_microvolt_per_K": {"300 K": 67, "600 K": 29, "900 K": -1}, "undoped_seebeck_coefficient_with_scattering_by_density_of_states_microvolt_per_K": {"300 K": 88, "600 K": 78, "900 K": 66}, "undoped_seebeck_coefficient_by_axis_microvolt_per_K": {"a": {"300 K": 65, "600 K": 25, "900 K": -8}, "c": {"300 K": 77, "600 K": 55, "900 K": 40}}, "undoped_conductivity_over_relaxation_time_1e18_per_ohm_m_s": {"300 K": 6.3, "600 K": 13, "900 K": 21}, "undoped_conductivity_over_relaxation_time_by_axis_1e18_per_ohm_m_s": {"a": {"300 K": 8.0, "600 K": 17, "900 K": 26}, "c": {"300 K": 3.0, "600 K": 5.8, "900 K": 9.2}}, "undoped_carriers_of_each_sign_per_cm3": {"300 K": 1.3e+19, "600 K": 3.4e+19, "900 K": 6.5e+19}, "fermi_level_above_the_conduction_band_bottom_eV": {"300 K": [0.0, 0.01, 0.09, 0.32], "600 K": [-0.02, -0.01, 0.06, 0.31], "900 K": [-0.03, -0.03, 0.03, 0.29]}, "conductivity_mass_in_electron_masses": {"300 K": [0.23, 0.24, 0.25, 0.26], "600 K": [0.24, 0.24, 0.25, 0.27], "900 K": [0.25, 0.26, 0.26, 0.29]}, "seebeck_mass_in_electron_masses": {"300 K": [0.81, 0.82, 0.91, 1.3], "600 K": [1.0, 1.0, 1.1, 1.3], "900 K": [1.2, 1.2, 1.2, 1.3]}, "highest_power_factor_over_relaxation_time_1e10_W_per_m_K2_s": {"300 K": 23, "600 K": 66, "900 K": 110}, "doping_at_that_power_factor_per_cm3": {"300 K": 4e+20, "600 K": 5e+20, "900 K": 8e+20}, "seebeck_coefficient_at_that_power_factor_microvolt_per_K": {"300 K": -72, "600 K": -104, "900 K": -114}, "with_a_coefficient_of_at_least_100_microvolt_per_K": {"highest_power_factor_over_relaxation_time_1e10_W_per_m_K2_s": {"300 K": 13}, "doping_at_that_power_factor_per_cm3": {"300 K": 1e+20}, "seebeck_coefficient_at_that_power_factor_microvolt_per_K": {"300 K": -100}}, "overlap_of_these_bands_eV": 0.03}, "structure": {"cell": {"a": 4.705, "c": 5.623}, "sites": [["Ba", "1a", 0, 0, 0], ["Sn", "2d", "1/3", "2/3", 0.3972]], "relaxed_in": "r²SCAN", "starting_structure": "a measured one from the Crystallography Open Database"}, "ground_state": {"method": "r²SCAN", "program": "dft", "energy_above_hull_meV_per_atom": 0, "magnetic_order": "none"}, "notes_on_the_results": {"notes": ["The bands are r²SCAN's, corrected by a fit to HSE06's own levels at 82 k-points. Near the edges the fit misses a point that is left out of it by about 8 meV, on average.", "The bands have an overlap of 0.03 eV, against an overlap of 0.02 eV in r²SCAN with spin–orbit coupling. A narrow gap or an overlap can change much with the method, and these results with it.", "Within 0.3 eV of their bottom, the conduction bands have minima at M (3 valleys), at a point near k = (0.1, 0, 0.35) (6 valleys, 0.16 eV higher) and at Γ (one valley, 0.27 eV higher). Here k is in the reciprocal axes of the conventional cell. Valleys with a barrier of under 15 meV between them count as one.", "If the real crystal has a gap, even HSE06 may leave it too narrow or closed, since the structure was relaxed without one, which can move the bonds that set it.", "The undoped crystal's own electrons and holes change the coefficient by 10 μV/K or more up to 10²⁰ per cm³ at 300 K, up to 10²⁰ at 600 K and up to 10²⁰ at 900 K, and the second set's often at heavier doping and lower temperature too. Those values, of which some even have their sign reversed, hang on the overlap, and on giving electrons and holes the same relaxation time.", "The undoped values hang on the overlap, and the coefficient above all on the assumption that electrons and holes have the same relaxation time. At 900 K the two sets disagree even in its sign, so the bands alone don't settle it.", "The highest power factor is sought among the dopings of 10¹⁷ to 10²¹ per cm³ that give the coefficient the carriers' own sign, and leave the Fermi level within 0.5 eV of the overlap. At 300 K its coefficient is under 100 μV/K in size, so the carriers' own conduction of heat would leave a poor thermoelectric.", "The remaining notes are on the crystal's structure and ground state.", "The ground state's bands, in r²SCAN, touch or overlap only slightly, and that functional can close a real gap."]}, "run_times": {"this_property": ["r²SCAN+SOC single point with band energies, 4 runs (3 atoms, 180 k-points): from 8 s (bands at 4 k-points) to 18 s (bands at 55 k-points) on 4 vCPUs (AMD EPYC), summing to 50 s.", "r²SCAN+SOC single point with band energies, 3 runs (3 atoms, 180 k-points): from 14 s (bands at 165 k-points) to 17 s (bands at 254 k-points) on 16 vCPUs (AMD EPYC), summing to 48 s.", "Gaussian-process model of a hybrid's correction to the bands, 4 runs: 1 s each on 4 vCPUs (Intel Xeon), summing to 4 s.", "HSE06+SOC single point with band energies, 3 runs (3 atoms, 100 k-points, light settings): from 43 s to 67 s (both of those: bands at 20 k-points) on 16 vCPUs (AMD EPYC), summing to 2.8 min.", "BoltzTraP2, band interpolation and Boltzmann transport (3 atoms, 5 bands, 600 irreducible k-points): 37 s on 4 vCPUs (Intel Xeon).", "BoltzTraP2, band interpolation and search for valleys (3 atoms, 5 bands, 600 irreducible k-points): 33 s on 4 vCPUs (Intel Xeon).", "Together these used 66 vCPU-minutes."]}}